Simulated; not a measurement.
{"formula": "SrAcCrO4", "space_group": "I4mm", "property": "electric field gradients and quadrupole couplings", "method": {"name": "r²SCAN+U (U = 1 eV on Cr)", "program": "dft", "known_error": "In our tests on 74 crystals, none a known magnet or with a U, 83 quadrupole couplings lay typically 10% from the measured ones, but small ones can be far off, and in four salts with nearly degenerate d orbitals Fe's Mössbauer splittings were mostly 1.6 to 3 times too large."}, "notes": ["The gradients are for atoms at rest. Vzz is the tensor's principal value of largest size. A coupling is the size of eQVzz/h, for the isotope's tabulated quadrupole moment Q (Stone, IAEA, INDC(NDS)-0833, 2021). A site's number counts its element's sites in the structure's order.", "We haven't compared a gradient at Ac with measurement, so the known error doesn't cover it.", "The gradients are those of the magnetic state, whose order, uneven filling of the orbitals or slight distortion can give a site a gradient or an asymmetry that the structure's symmetry forbids. Where it makes a site's atoms differ, the largest is given. An NQR line leaves out the hyperfine field of that order, which would split it.", "The values leave out spin–orbit coupling.", "The remaining notes are on the crystal's structure and ground state.", "In our tests on oxides, the gap in r²SCAN with a U missed measured ones by 0.5 eV on average, and was about as often too wide as too narrow.", "r²SCAN+U can choose the wrong magnetic order, or give one to a crystal that really has none."], "structure": {"cell": {"a": 3.908, "c": 12.706}, "sites": [["Sr", "2a", 0, 0, 0], ["Cr", "2a", 0, 0, 0.3661], ["Ac", "2a", 0, 0, 0.7189], ["O", "2a", 0, 0, 0.1982], ["O", "2a", 0, 0, 0.5247], ["O", "4b", 0, 0.5, 0.3591]], "relaxed_in": "r²SCAN+U (U = 1 eV on Cr)", "starting_structure": "a calculated one, made by putting other elements into a structure from the Materials Project or the Crystallography Open Database and relaxing it with the learned potential PET-OMat"}, "values": {"sites": {"Sr": {"Vzz_1e21_V_per_m2": -2.93, "asymmetry": 0.0, "isotope": "87Sr", "quadrupole_coupling_size_MHz": 21.6, "highest_NQR_line_MHz": 3.6}, "Cr": {"Vzz_1e21_V_per_m2": 2.86, "asymmetry": 0.0, "isotope": "53Cr", "quadrupole_coupling_size_MHz": 10.4, "highest_NQR_line_MHz": 5.18}, "Ac": {"Vzz_1e21_V_per_m2": -23.0, "asymmetry": 0.0}, "O1": {"Vzz_1e21_V_per_m2": 1.77, "asymmetry": 0.0, "Vzz_axis": "along c (towards a neighbouring Cr)", "isotope": "17O", "quadrupole_coupling_size_MHz": 1.1, "highest_NQR_line_MHz": 0.329}, "O2": {"Vzz_1e21_V_per_m2": 2.0, "asymmetry": 0.0, "Vzz_axis": "along c (towards a neighbouring Cr)", "isotope": "17O", "quadrupole_coupling_size_MHz": 1.24, "highest_NQR_line_MHz": 0.372}, "O3": {"Vzz_1e21_V_per_m2": 5.11, "asymmetry": 0.08, "Vzz_axis": "at right angles to c (towards a neighbouring Cr)", "isotope": "17O", "quadrupole_coupling_size_MHz": 3.16, "highest_NQR_line_MHz": 0.948}}}, "ground_state": {"method": "r²SCAN+U", "program": "dft", "energy_above_hull_meV_per_atom": 0, "magnetic_order": "antiferromagnetic"}, "notes_on_the_results": {"notes": ["By Löwdin's projections, O1's p orbital along the axis of Vzz holds 1.63 electrons, and the two across it 1.65 each on average; O2's p orbital along the axis of Vzz holds 1.60 electrons, and the two across it 1.68 each on average; O3's p orbital along the axis of Vzz holds 1.59 electrons, and the two across it 1.70 each on average. These counts move charge from anions to cations, so they compare only between sites with like neighbours, and to about 0.03 electron. In our tests an imbalance of under 0.2 electron followed the gradient poorly."]}, "run_times": {"this_property": ["r²SCAN+U single point with electric field gradients (14 atoms, 200 k-points, spin-polarised): 15 s on 16 vCPUs (Intel Xeon).", "r²SCAN+U single point (14 atoms, 200 k-points, spin-polarised): 26 s on 16 vCPUs (Intel Xeon).", "Together these used 11 vCPU-minutes."]}}